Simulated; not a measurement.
{"material": "amorphous SiO₂/largely crystalline HfO₂ with an oxide layer of 75% Ti and 25% Li", "family": "dipole layers between amorphous silica and largely crystalline hafnia", "design": {"dopant": "Li", "codopant": "Ti", "share": 75}, "added_cations_1e14_per_cm2": {"Li": 1.81, "Ti": 5.44}, "method": "Learned potentials made this structure. NEP89 quenched the two films, and PET-MAD relaxed them, and then, with every mass set to 25 u, melted the middle of the stack at 5000 K, held it at 3200 K for 4.5 ps, cooled it to 1400 K in 9 ps and then to 100 K, and relaxed it. r²SCAN at 500 eV (PAW, Γ point, dipole correction) then relaxed it for up to 12 steps, towards 0.12 eV/Å. Atoms tagged 0 stayed where the potentials put them, and those tagged 2 moved as one body. The undoped stacks' and crystalline oxides' values were calculated beforehand in the DFT code, with the same PAW files. A threshold shift is the vacuum step of a blank, which is the same stack with a layer of HfO₂, less this stack's.", "check_against_measurements": "This method missed its check: for six elements, differences between mean shifts were 0.32 V off, where 0.25 was allowed and predicting no change gives 0.44. That supports a large change's direction, and not its size. The other quantities are unchecked. No measured shift was compared for Li. Measured with Ti alone, in other stacks: about +0.25 V for 1 nm of its oxide (Maeng et al., Applied Physics Letters 96, 082905, 2010).", "limits": "There is no silicon channel, gate metal or fixed charge, and the layer was put at the interface by hand. The potentials have no explicit long-range electrostatics. PET-MAD's energies favour large dipoles more than r²SCAN's do, so it probably exaggerates differences between layers. The slab's free faces can set its gap. The melt's height is fixed by an assumed volume for each oxide, which the added thickness mostly repeats.", "note": "This is one small glass. Its step scatters from glass to glass by 0.6 to 1.2 V, depending on the layer, so only the mean of many is a prediction. A state's shares are as the DFT code divides it among the atoms, and another division would give other shares.", "zero_of_the_shifts": "The blank only adds HfO₂ to HfO₂, which should shift nothing, yet its vacuum step lies 0.26 ± 0.05 V from that of the stack with no layer, for an unknown cause. So the zero of these shifts is unsure by about that much, and those from the blank were mostly more negative than the measured ones.", "threshold_shift_of_all_cells_V": {"mean": -0.454, "standard_error": 0.077, "cells": 128, "mean_from_the_stack_with_no_layer": -0.189}, "r2SCAN": {"vacuum_step_hafnia_less_silica_eV": 0.057, "slab_gap_eV": 2.894, "highest_filled_state_shares": {"O": 0.96, "Si": 0.0, "Hf": 0.04, "Ti": 0.0, "Li": 0.0}, "lowest_empty_state_shares": {"O": 0.18, "Si": 0.01, "Hf": 0.01, "Ti": 0.8, "Li": 0.0}, "threshold_shift_V": -1.882, "largest_force_left_eV_per_angstrom": 0.087, "dopants": {"Li": {"effective_coordination_number": 3.5, "oxygen_bond_angstrom": 2.036, "share_of_its_oxygens_on_Si": 0.88, "share_of_its_oxygens_on_Hf": 0.25}, "Ti": {"effective_coordination_number": 4.29, "oxygen_bond_angstrom": 1.864, "share_of_its_oxygens_on_Si": 0.42, "share_of_its_oxygens_on_Hf": 0.67}}, "Si_O_Si_bridges": 43, "oxygens_on_one_Si": 11, "O_O_bonds": 0}, "structure_from_the_learned_potentials": {"cell_angstrom": [10.5, 10.5, 28.0], "elements": "O Si O O O O O O Si Si O O O Si O O O Si O O Si O O O Si Si O Si Si Si Si O O O O O O Si Si O Si O Si O O O O O Si Si O O O Si O O O Si O O Si O Si O O Si Si O O O O O Hf O O O Hf O O O O O O O O O Hf O Hf O O O O O O O Hf O O O O O Hf O Hf O O O Hf O Hf Hf Hf O O O Hf O Hf Hf O O O Hf Hf O Hf O Hf O O Hf O O O Hf O Hf Hf Hf O Hf O O O Ti Ti Li O O Li O O Ti O Ti O O Ti O O O O O Ti", "tags": "110000110001111101010001101100011000100010010101110001001001010101101000212111222211222212122122111221111212222212121111211221222122111112122111111111111111111111111", "positions_angstrom": [[1.989, 7.341, 13.537], [0.764, 1.194, 9.123], [7.84, 9.416, 5.523], [8.157, 5.403, 7.312], [1.144, 0.239, 5.77], [3.814, 4.537, 5.51], [8.416, 8.98, 12.328], [6.95, 0.964, 9.566], [5.002, 1.686, 6.045], [2.759, 5.348, 6.473], [5.724, 2.92, 5.299], [2.902, 4.912, 12.965], [4.568, 0.02, 9.556], [4.664, 9.551, 10.875], [7.605, 6.63, 10.862], [4.381, 1.12, 16.714], [7.448, 3.324, 8.821], [8.975, 5.528, 11.306], [1.737, 1.59, 7.892], [2.248, 0.53, 12.669], [8.158, 5.497, 5.685], [0.932, 2.723, 5.572], [3.029, 6.828, 5.891], [9.145, 5.191, 9.64], [9.72, 8.418, 11.609], [9.995, 9.21, 8.575], [9.613, 8.481, 9.955], [10.178, 2.84, 11.392], [6.322, 9.556, 6.089], [4.019, 7.942, 6.507], [8.679, 4.283, 8.362], [5.381, 5.737, 9.819], [9.998, 6.789, 11.848], [1.177, 5.092, 6.372], [6.14, 9.698, 7.707], [0.122, 8.522, 5.527], [0.087, 1.962, 12.646], [4.744, 5.787, 8.369], [5.435, 4.437, 5.754], [9.903, 0.354, 8.625], [5.983, 6.748, 10.969], [5.652, 0.36, 5.429], [0.051, 3.935, 6.15], [5.184, 6.298, 12.293], [9.838, 3.474, 7.544], [6.179, 2.919, 11.275], [8.956, 8.503, 7.563], [1.549, 0.169, 10.079], [1.911, 9.995, 11.494], [7.272, 2.425, 10.186], [4.578, 7.365, 7.944], [5.369, 8.294, 5.675], [9.338, 4.465, 5.196], [5.118, 0.143, 13.735], [8.583, 6.984, 5.284], [2.973, 9.179, 6.416], [0.462, 2.506, 10.001], [1.333, 9.26, 6.373], [5.412, 1.902, 7.59], [10.373, 4.45, 11.682], [9.041, 8.372, 5.941], [5.198, 10.406, 12.13], [1.845, 1.586, 6.272], [4.655, 1.658, 14.095], [5.596, 4.886, 7.316], [4.286, 5.594, 13.47], [5.744, 0.557, 8.575], [3.397, 1.702, 5.862], [5.628, 8.282, 10.6], [3.217, 5.222, 8.056], [0.969, 8.95, 7.93], [6.674, 5.241, 5.055], [6.45, 7.641, 22.518], [9.488, 7.856, 14.593], [10.406, 5.903, 22.892], [9.556, 7.401, 16.993], [6.187, 6.014, 15.728], [9.981, 2.329, 19.08], [2.348, 9.399, 22.939], [5.153, 9.39, 22.888], [2.666, 4.144, 21.115], [10.447, 4.155, 20.929], [3.652, 9.279, 19.31], [4.237, 6.532, 14.8], [2.348, 5.893, 22.933], [7.922, 0.645, 21.128], [6.448, 0.642, 22.515], [7.594, 9.395, 22.945], [0.21, 4.342, 18.743], [10.453, 0.646, 20.932], [3.769, 6.011, 18.997], [10.398, 2.406, 22.883], [2.672, 0.644, 21.124], [3.847, 8.483, 16.758], [5.203, 7.636, 20.93], [7.925, 7.649, 21.134], [10.026, 7.539, 18.897], [4.245, 2.467, 19.217], [2.269, 0.874, 18.218], [5.196, 4.141, 20.922], [2.342, 2.398, 22.934], [4.292, 9.445, 14.501], [4.432, 0.496, 18.669], [9.113, 9.57, 19.243], [10.429, 9.05, 15.977], [10.455, 7.66, 20.939], [9.695, 10.397, 14.458], [7.919, 4.15, 21.122], [3.786, 5.893, 21.405], [7.589, 2.395, 22.934], [9.037, 5.899, 21.418], [1.199, 4.147, 22.512], [2.493, 2.148, 16.658], [5.202, 0.637, 20.927], [8.0, 5.439, 15.257], [5.151, 5.886, 22.884], [2.701, 7.705, 18.284], [1.609, 7.6, 16.314], [5.782, 9.042, 16.164], [4.159, 4.233, 18.227], [5.147, 2.394, 22.881], [6.71, 7.838, 14.606], [1.154, 6.312, 18.739], [1.204, 7.649, 22.522], [1.199, 0.648, 22.517], [6.118, 10.055, 18.02], [3.788, 9.394, 21.411], [7.594, 5.892, 22.943], [9.032, 2.399, 21.409], [7.207, 2.651, 14.267], [10.404, 9.407, 22.903], [3.783, 2.395, 21.404], [1.054, 8.95, 18.538], [0.365, 5.343, 14.434], [3.822, 3.533, 16.246], [5.727, 2.582, 15.76], [7.1, 1.845, 16.984], [6.444, 4.143, 22.51], [8.026, 0.277, 17.675], [9.041, 9.399, 21.423], [2.673, 7.646, 21.127], [0.444, 0.462, 18.914], [2.056, 3.665, 18.023], [9.211, 5.771, 19.353], [3.163, 9.011, 11.196], [1.199, 5.839, 13.023], [9.619, 5.915, 15.753], [8.309, 7.058, 9.059], [1.605, 9.737, 14.995], [0.563, 9.223, 12.006], [2.984, 2.257, 13.422], [9.999, 4.633, 16.948], [8.642, 2.444, 11.037], [2.791, 8.248, 15.063], [1.498, 1.979, 14.973], [6.749, 3.625, 12.929], [5.391, 4.458, 14.02], [8.026, 4.79, 12.413], [0.718, 0.736, 13.896], [5.851, 4.424, 17.017], [6.56, 10.398, 14.463], [6.17, 7.335, 17.084], [8.0, 9.464, 16.255], [10.076, 0.315, 17.118], [8.076, 9.013, 14.183]]}, "structure_after_r2SCAN": {"cell_angstrom": [10.5, 10.5, 28.0], "elements": "O Si O O O O O O Si Si O O O Si O O O Si O O Si O O O Si Si O Si Si Si Si O O O O O O Si Si O Si O Si O O O O O Si Si O O O Si O O O Si O O Si O Si O O Si Si O O O O O Hf O O O Hf O O O O O O O O O Hf O Hf O O O O O O O Hf O O O O O Hf O Hf O O O Hf O Hf Hf Hf O O O Hf O Hf Hf O O O Hf Hf O Hf O Hf O O Hf O O O Hf O Hf Hf Hf O Hf O O O Ti Ti Li O O Li O O Ti O Ti O O Ti O O O O O Ti", "tags": "110000110001111101010001101100011000100010010101110001001001010101101000212111222211222212122122111221111212222212121111211221222122111112122111111111111111111111111", "positions_angstrom": [[2.058, 7.256, 13.428], [0.784, 1.164, 9.129], [7.84, 9.416, 5.523], [8.157, 5.403, 7.312], [1.144, 0.239, 5.77], [3.814, 4.537, 5.51], [8.44, 8.926, 12.291], [6.982, 0.941, 9.528], [5.002, 1.686, 6.045], [2.759, 5.348, 6.473], [5.724, 2.92, 5.299], [2.95, 4.82, 12.879], [4.577, 0.007, 9.543], [4.692, 9.501, 10.836], [7.625, 6.58, 10.847], [4.434, 0.977, 16.641], [7.448, 3.324, 8.821], [8.998, 5.477, 11.293], [1.737, 1.59, 7.892], [2.288, 0.463, 12.617], [8.158, 5.497, 5.685], [0.932, 2.723, 5.572], [3.029, 6.828, 5.891], [9.181, 5.179, 9.62], [9.745, 8.362, 11.59], [9.995, 9.21, 8.575], [9.63, 8.447, 9.935], [10.202, 2.783, 11.389], [6.322, 9.556, 6.089], [4.019, 7.942, 6.507], [8.679, 4.283, 8.362], [5.39, 5.711, 9.806], [10.028, 6.735, 11.799], [1.177, 5.092, 6.372], [6.14, 9.698, 7.707], [0.122, 8.522, 5.527], [0.1, 1.882, 12.626], [4.744, 5.787, 8.369], [5.435, 4.437, 5.754], [9.903, 0.354, 8.625], [6.007, 6.719, 10.951], [5.652, 0.36, 5.429], [0.051, 3.935, 6.15], [5.192, 6.291, 12.266], [9.838, 3.474, 7.544], [6.194, 2.858, 11.249], [8.956, 8.503, 7.563], [1.561, 0.1, 10.043], [1.943, 9.923, 11.454], [7.296, 2.394, 10.168], [4.578, 7.365, 7.944], [5.369, 8.294, 5.675], [9.338, 4.465, 5.196], [5.162, 0.05, 13.696], [8.583, 6.984, 5.284], [2.973, 9.179, 6.416], [0.518, 2.472, 10.012], [1.333, 9.26, 6.373], [5.412, 1.902, 7.59], [10.384, 4.393, 11.654], [9.041, 8.372, 5.941], [5.241, 10.34, 12.088], [1.845, 1.586, 6.272], [4.7, 1.567, 14.041], [5.596, 4.886, 7.316], [4.307, 5.529, 13.414], [5.75, 0.554, 8.572], [3.397, 1.702, 5.862], [5.665, 8.246, 10.54], [3.217, 5.222, 8.056], [0.969, 8.95, 7.93], [6.674, 5.241, 5.055], [6.477, 7.468, 22.424], [9.548, 7.749, 14.515], [10.434, 5.729, 22.797], [9.605, 7.239, 16.898], [6.224, 5.863, 15.674], [10.0, 2.157, 18.979], [2.375, 9.225, 22.844], [5.18, 9.217, 22.794], [2.694, 3.97, 21.02], [10.474, 3.981, 20.834], [3.656, 9.109, 19.218], [4.25, 6.437, 14.763], [2.376, 5.72, 22.838], [7.95, 0.471, 21.033], [6.476, 0.468, 22.42], [7.622, 9.222, 22.85], [0.239, 4.18, 18.653], [10.481, 0.472, 20.837], [3.797, 5.866, 18.902], [10.426, 2.233, 22.788], [2.7, 0.47, 21.029], [3.872, 8.377, 16.684], [5.231, 7.462, 20.835], [7.952, 7.475, 21.039], [10.043, 7.366, 18.812], [4.266, 2.286, 19.126], [2.306, 0.708, 18.13], [5.223, 3.967, 20.828], [2.37, 2.224, 22.839], [4.339, 9.334, 14.425], [4.454, 0.323, 18.591], [9.155, 9.403, 19.156], [10.49, 8.914, 15.929], [10.482, 7.486, 20.844], [9.748, 10.292, 14.426], [7.946, 3.976, 21.027], [3.814, 5.719, 21.311], [7.617, 2.222, 22.839], [9.064, 5.725, 21.323], [1.226, 3.974, 22.417], [2.555, 2.015, 16.606], [5.229, 0.464, 20.832], [8.045, 5.319, 15.2], [5.179, 5.713, 22.789], [2.725, 7.547, 18.187], [1.659, 7.42, 16.207], [5.82, 8.905, 16.105], [4.208, 4.081, 18.193], [5.175, 2.22, 22.786], [6.76, 7.709, 14.537], [1.177, 6.155, 18.666], [1.232, 7.475, 22.427], [1.227, 0.474, 22.422], [6.155, 9.907, 17.945], [3.816, 9.221, 21.316], [7.622, 5.718, 22.848], [9.06, 2.225, 21.314], [7.229, 2.565, 14.242], [10.432, 9.233, 22.808], [3.81, 2.221, 21.309], [1.055, 8.791, 18.358], [0.443, 5.258, 14.345], [3.878, 3.4, 16.203], [5.78, 2.431, 15.748], [7.146, 1.701, 16.965], [6.472, 3.969, 22.416], [8.071, 0.128, 17.63], [9.068, 9.225, 21.328], [2.701, 7.473, 21.032], [0.488, 0.296, 18.832], [2.108, 3.524, 17.978], [9.236, 5.595, 19.244], [3.193, 8.945, 11.132], [1.258, 5.766, 12.933], [9.68, 5.773, 15.672], [8.355, 7.041, 9.078], [1.646, 9.605, 14.925], [0.601, 9.151, 11.974], [3.036, 2.164, 13.358], [10.08, 4.468, 16.835], [8.679, 2.392, 10.985], [2.844, 8.13, 14.996], [1.562, 1.864, 14.924], [6.774, 3.544, 12.909], [5.422, 4.405, 13.95], [8.044, 4.723, 12.374], [0.754, 0.633, 13.862], [5.91, 4.28, 16.957], [6.598, 10.305, 14.436], [6.194, 7.198, 17.013], [8.046, 9.32, 16.195], [10.11, 0.174, 17.045], [8.113, 8.894, 14.158]]}, "run_times": ["melt and quench of 2 cells with the learned potential PET-MAD, 64 runs (165 atoms): 2,270 to 5,485 s each on 4 vCPUs (AMD EPYC, Intel Xeon).", "r²SCAN relaxation, 128 runs (165 atoms): 124 to 843 s each on 16 vCPUs (AMD EPYC, Intel Xeon).", "HSE06 single point, 4 runs (165 atoms): 485 to 1,230 s each on 16 vCPUs (AMD EPYC, Intel Xeon)."]}